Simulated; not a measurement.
{"formula": "Nb5Mo4Cu", "space_group": "P4/mmm", "property": "electric field gradients and quadrupole couplings", "method": {"name": "r²SCAN", "program": "dft", "known_error": "In our tests on 74 crystals, 83 quadrupole couplings of various elements lay typically 10% from the measured ones, and within 25% four times in five, though small ones can be far off."}, "notes": ["The gradients are for atoms at rest. Vzz is the tensor's principal value of largest size. A coupling is the size of eQVzz/h, for the isotope's tabulated quadrupole moment Q (Stone, IAEA, INDC(NDS)-0833, 2021). A site's number counts its element's sites in the structure's order."], "caution": "Some of these results are doubtful; see the notes after them.", "values": {"sites": {"Nb1": {"Vzz_1e21_V_per_m2": null}, "Nb2": {"Vzz_1e21_V_per_m2": null}, "Nb3": {"Vzz_1e21_V_per_m2": 6.27, "asymmetry": 0.0, "isotope": "93Nb", "quadrupole_coupling_size_MHz": 48.5, "highest_NQR_line_MHz": 8.08}, "Mo1": {"Vzz_1e21_V_per_m2": -0.58, "asymmetry": 0.0, "isotope": "95Mo", "quadrupole_coupling_size_MHz": 0.308, "highest_NQR_line_MHz": 0.092}, "Mo2": {"Vzz_1e21_V_per_m2": 0.86, "asymmetry": 0.0, "isotope": "95Mo", "quadrupole_coupling_size_MHz": 0.46, "highest_NQR_line_MHz": 0.138}, "Cu": {"Vzz_1e21_V_per_m2": -0.69, "asymmetry": 0.0, "Vzz_axis": "along c (towards a neighbouring Mo)", "isotope": "63Cu", "quadrupole_coupling_size_MHz": 3.69, "highest_NQR_line_MHz": 1.84}}}, "structure": {"cell": {"a": 3.235, "c": 15.624}, "sites": [["Nb", "1a", 0, 0, 0], ["Nb", "2g", 0, 0, 0.2054], ["Nb", "2g", 0, 0, 0.4055], ["Mo", "2h", 0.5, 0.5, 0.1023], ["Mo", "2h", 0.5, 0.5, 0.3084], ["Cu", "1d", 0.5, 0.5, 0.5]], "relaxed_in": "r²SCAN", "starting_structure": "a calculated one from the Alexandria database"}, "ground_state": {"method": "r²SCAN", "program": "dft", "energy_above_hull_meV_per_atom": 50, "magnetic_order": "none"}, "notes_on_the_results": {"notes": ["In 10²¹ V/m², Vzz comes out as −0.17 (asymmetry 0.00) at Nb1 and −0.07 (asymmetry 0.00) at Nb2. That isn't given as a value, since it changes much with the k-points.", "At Cu, a coarser mesh of k-points changes the gradient by 5%.", "By Löwdin's projections, Cu's d orbitals hold 9.61 electrons, and dxy + dx²−y² − (dxz + dyz)/2 − dz² is +0.02, with z along the axis of Vzz. These counts move charge from anions to cations, so they compare only between sites with like neighbours, and to about 0.03 electron. A positive imbalance makes Vzz more positive, but uneven p orbitals, which aren't counted, often outweigh it.", "At Nb3, Mo1 and Mo2, a coarser mesh of k-points may change the gradient by up to a quarter, or by 0.04 × 10²¹ V/m² where it is small."]}, "run_times": {"this_property": ["r²SCAN single point with electric field gradients (10 atoms, 2,592 k-points): 23 s on 16 vCPUs (AMD EPYC).", "r²SCAN single point with electric field gradients (10 atoms, 1,176 k-points): 37 s on 4 vCPUs (AMD EPYC).", "r²SCAN single point (10 atoms, 512 k-points): 28 s on 4 vCPUs (AMD EPYC).", "Together these used 10 vCPU-minutes."]}}